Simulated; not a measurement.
{"formula": "C10H8MnN14", "space_group": "P-1", "property": "Bader charges", "method": {"name": "r²SCAN+rVV10, with Bader's analysis of the density", "program": "our DFT code", "known_error": "In our tests on over 100 crystals, our DFT code's and VASP's mean charges of an element differed by 0.01 e in the median, and by about 0.3 e at most, in perchlorates, where our DFT code's match a calculation with all the electrons."}, "notes": ["Sites are numbered by element in the order of the structure's list, and are given only where an element's atoms differ by 0.05 e or more.", "A Bader charge is not an oxidation state: in a salt it's usually smaller, and in an alloy it also counts how the atoms share the space.", "Our own script averages the atoms' charges, and gives any maximum of the density on a bond between two like atoms of a non-metal or metalloid to those atoms.", "The remaining notes are on the crystal's structure and ground state.", "r²SCAN makes azides too stable beside N₂. So an azide can seem stable though the real one would release energy by giving off N₂.", "Without a U, the gap in r²SCAN+rVV10 of a compound with moments on an open d shell can be several times too narrow.", "r²SCAN+rVV10 can choose the wrong magnetic order, or give one to a crystal that really has none."], "structure": {"cell": {"a": 8.172, "b": 8.155, "c": 11.838, "alpha": 83.24, "beta": 69.85, "gamma": 79.85}, "sites": [["Mn", "2i", 0.0374, 0.2966, 0.4802], ["C", "2i", 0.217, 0.7923, 0.2589], ["C", "2i", 0.2894, 0.3306, 0.2154], ["C", "2i", 0.3577, 0.7609, 0.3993], ["C", "2i", 0.3579, 0.8527, 0.1709], ["C", "2i", 0.3993, 0.6699, 0.8611], ["C", "2i", 0.3985, 0.6965, 0.7424], ["C", "2i", 0.4408, 0.3433, 0.118], ["C", "2i", 0.4426, 0.2922, 0.3487], ["C", "2i", 0.4953, 0.1326, 0.7988], ["C", "2i", 0.495, 0.1795, 0.6815], ["N", "2i", 0.0367, 0.315, 0.0478], ["N", "2i", 0.0428, 0.843, 0.6347], ["N", "2i", 0.0921, 0.0348, 0.8639], ["N", "2i", 0.0951, 0.4718, 0.5834], ["N", "2i", 0.105, 0.9669, 0.6022], ["N", "2i", 0.1133, 0.4424, 0.6803], ["N", "2i", 0.1043, 0.673, 0.9488], ["N", "2i", 0.1313, 0.4137, 0.7736], ["N", "2i", 0.1678, 0.0907, 0.57], ["N", "2i", 0.2144, 0.7478, 0.3722], ["N", "2i", 0.2223, 0.0566, 0.8687], ["N", "2i", 0.2493, 0.6584, 0.9629], ["N", "2i", 0.2884, 0.3058, 0.3295], ["N", "2i", 0.3558, 0.0701, 0.8905], ["H", "2i", 0.1003, 0.7807, 0.2386], ["H", "2i", 0.1637, 0.3387, 0.2019], ["H", "2i", 0.2773, 0.7086, 0.7217], ["H", "2i", 0.3539, 0.89, 0.081], ["H", "2i", 0.3508, 0.7219, 0.4914], ["H", "2i", 0.3841, 0.1685, 0.6539], ["H", "2i", 0.4351, 0.3621, 0.0273], ["H", "2i", 0.4359, 0.2704, 0.4422]], "relaxed_in": "r²SCAN+rVV10", "starting_structure": "a measured one from the Crystallography Open Database"}, "values": {"mean_charges_e": {"Mn": 1.53, "C": 0.3, "N": -0.38, "H": 0.1}, "charges_of_unlike_sites_e": {"C1": 0.55, "C2": 0.55, "C3": 0.55, "C4": 0.01, "C5": 0.39, "C6": -0.02, "C7": 0.01, "C8": 0.55, "C9": 0.39, "C10": 0.0, "N1": 0.16, "N2": -0.3, "N3": 0.13, "N4": -0.48, "N5": -0.23, "N6": -0.23, "N7": -0.15, "N8": -0.1, "N9": -0.3, "N10": -1.35, "N11": -0.16, "N12": -0.47, "N13": -1.36, "N14": -0.46}, "mean_basin_volumes_Å3": {"Mn": 9.9, "C": 10.7, "N": 13.9, "H": 5.9}}, "ground_state": {"method": "r²SCAN+rVV10", "program": "our DFT code", "energy_above_hull_meV_per_atom": 376, "magnetic_order": "antiferromagnetic"}, "run_times": {"this_property": ["Our DFT code, r²SCAN+rVV10 single point with Bader charges (132 atoms, 30 k-points, spin-polarised): 8.8 min on 16 vCPUs (AMD EPYC)."]}}